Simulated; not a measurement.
{"formula": "MnAu2(CN)8·8H2O", "space_group": "P-1", "property": "refractive index and optical absorption", "method": {"name": "r²SCAN+rVV10 by independent particles, moved to HSE06's gap, without excitons, local fields, phonons or spin–orbit coupling", "program": "dft", "known_error": "We have no test on magnets, and in our tests on 54 other crystals with direct gaps over 1.2 eV, it missed the refractive index measured below the gap by 3% on average."}, "notes": ["The onsets share the error of HSE06's gap. In our tests on eight chalcogenides of divalent manganese, HSE06 missed the measured gap by 0.3 eV on average, and was about 1 eV too narrow in the one oxide.", "Coordinates of k are in the reciprocal axes of the conventional cell.", "The remaining notes are on the crystal's structure and ground state.", "Without a U, the gap in r²SCAN+rVV10 of a compound with moments on an open d shell can be several times too narrow.", "r²SCAN+rVV10 can choose the wrong magnetic order, or give one to a crystal that really has none."], "caution": "Some of these results are doubtful; see the notes after them.", "values": {"refractive_index_at_long_wavelengths": 1.6, "electronic_permittivity": 2.58, "refractive_index_at_589_nm": 1.63, "refractive_index_at_589_nm_by_polarisation": {"at 12° from a": 1.49, "at 10° from b": 1.66, "at 26° from c": 1.72}, "birefringence_at_long_wavelengths": 0.21, "birefringence_at_589_nm": 0.228, "abbe_number": 37, "onset_of_direct_absorption_at_1_per_μm_eV": 3.7, "onset_above_band_gap_eV": 0.12, "onset_of_direct_absorption_at_10_per_μm_eV": 3.95, "direct_absorption_at_589_nm_per_μm": 0, "efficiency_of_an_ideal_solar_cell_0.5_μm_thick_by_direct_absorption_percent": 0.7}, "structure": {"cell": {"a": 6.406, "b": 8.312, "c": 10.249, "alpha": 93.72, "beta": 104.51, "gamma": 99.54}, "sites": [["Mn", "1a", 0, 0, 0], ["Au", "1f", 0.5, 0, 0.5], ["Au", "1g", 0, 0.5, 0.5], ["C", "2i", 0.0063, 0.4248, 0.6813], ["C", "2i", 0.0984, 0.7299, 0.5891], ["C", "2i", 0.3272, 0.0077, 0.3103], ["C", "2i", 0.4519, 0.2236, 0.5525], ["O", "2i", 0.0181, 0.2654, 0.0303], ["O", "2i", 0.2671, 0.0324, 0.9074], ["O", "2i", 0.4013, 0.4518, 0.163], ["O", "2i", 0.4118, 0.7018, 0.0007], ["N", "2i", 0.0158, 0.3844, 0.7878], ["N", "2i", 0.156, 0.8628, 0.6422], ["N", "2i", 0.2312, 0.0128, 0.1997], ["N", "2i", 0.4271, 0.3536, 0.5842], ["H", "2i", 0.0206, 0.3112, 0.944], ["H", "2i", 0.1478, 0.3315, 0.0972], ["H", "2i", 0.2435, -0.0042, 0.8118], ["H", "2i", 0.262, 0.7227, 0.973], ["H", "2i", 0.3928, 0.125, 0.9355], ["H", "2i", 0.4059, 0.6181, 0.0642], ["H", "2i", 0.4727, 0.4969, 0.2567], ["H", "2i", 0.4995, 0.393, 0.1265]], "relaxed_in": "r²SCAN+rVV10", "starting_structure": "a measured one from the Crystallography Open Database"}, "ground_state": {"method": "r²SCAN+rVV10", "program": "dft", "energy_above_hull_meV_per_atom": 299, "magnetic_order": "ferromagnetic", "kind_of_order_is_decided_in_this_method": false}, "notes_on_the_results": {"notes": ["Every transition is moved up by 1.84 eV, which makes the least direct gap 3.59 eV, as in HSE06. That is also its band gap, to within 0.02 eV.", "The transition across r²SCAN+rVV10's least direct gap, at the zone-boundary point k = (0.5, 0, 0), is weak: its Kane energy 2|p|²/m is 0.10 eV, as a mean over polarisations. No transition at that point up to 3.0 eV higher has a mean Kane energy of 1 eV.", "Some polarisation reaches 1 per μm at 3.59 eV, but from 4.69 to 5.40 eV none does, and only at 6.84 eV do they all. The first polarisation lies at 29° from c and the last at 53° from a, 74° apart. In between, the strongest absorption falls back to 0.04 per μm, at 4.95 eV.", "Up to 11 eV, the mean ε₂, smoothed by 0.1 eV, has peaks of 0.49 at 3.9 eV, 3.8 at 7.9 eV and 4.6 at 10.1 eV.", "The shift exceeds the gap that it corrects, so the strength of the absorption near the edge is uncertain. Where that absorption is strong, the index is uncertain too, even at long wavelengths. In a magnet one shift for all transitions is crude, and those within an ion's own shell, which colour many such crystals, are missing. Local fields would lower the index and the absorption most for light polarised perpendicular to its chains. If p, d or f levels of Au form a band edge, spin–orbit coupling mixes them, which can brighten a weak or forbidden transition, though not one that parity forbids, and can shrink the spread between polarisations.", "A weaker band lies below the main absorption, and the onset at 1 per μm may be either's.", "The remaining notes are on the crystal's structure and ground state.", "Its volume ends 7% smaller than in the measured structure from which it began. The calculation leaves out thermal and zero-point expansion.", "The magnetic order is undecided, since the lowest states are too close to rank with confidence."]}, "run_times": {"this_property": ["HSE06 single point with band energies (43 atoms, 18 k-points, bands at 7 k-points, spin-polarised): 78 s on 32 vCPUs (AMD EPYC).", "r²SCAN+rVV10 single point with independent-particle optics, 2 runs (43 atoms, 96 k-points, spin-polarised): 2.1 min (1 k-point for the optics, 64 empty bands) and 30 min (122 empty bands, k·p interpolation between the k-points) on 16 vCPUs (AMD EPYC).", "Together these used 9.2 vCPU-hours."]}}